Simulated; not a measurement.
{"material": "amorphous Sm₀.₆Ti₀.₄O₁.₇ on GaN", "family": "amorphous insulators on GaN and silicon carbide", "design": {"channel": "GaN", "host": "Sm", "guest": "Ti", "share": 0.4, "nitrogen": 0}, "what": "one periodic stack of amorphous Sm₀.₆Ti₀.₄O₁.₇ and GaN(0001), with two interfaces", "formula": "Ga120Sm24Ti16H18N120O77", "method": "Quenched from the melt with the learned potential PET-MAD, and partly relaxed in r²SCAN (our DFT code) with the channel's inner planes held. The barriers use this stack's line-up, HSE06 edges for the channel, and dielectric-dependent PBE0 edges for the vibrating glass. The channel is two mirrored halves, whose backs are capped with hydrogen and face each other across a gap.", "check_against_measurements": {"summary": "Barriers for holes were compared with 18 photoemission values from three groups, mostly of simple oxides on GaN. A change of insulator within one group's values was 0.63 eV off, against 1.03 eV for predicting no change, but among the metal oxides alone it was hardly better than predicting no change. Barriers for electrons failed the same check (1.6 eV off, no better than no change), and oxynitrides, the interface's own dipole and the other properties are unchecked.", "properties": {"barrier for holes": {"bar": "missed, with an error in a change of 0.63 eV, where 0.5 was allowed and predicting no change gives 1.03", "least_change_taken_as_resolved": "0.65 eV"}}, "failed": {"barrier for electrons": "an error in a change of 1.63 eV, against a bar of 0.50 and 1.60 for predicting no change"}}, "known_limit": "Against 12 measured cases on GaN and SiC, ten of this method's conduction edges were within about 0.8 eV, as often high as low. MgO's was about 3 eV too low, and that of an oxide of Al and Ti 1.5 eV too high. So a change in the barrier for electrons between insulators was no better than predicting none. Where our DFT code holds a lanthanide's 4f shell in the core, it uses pslibrary's PAW files with an added f projector. That projector was set by agreement with VASP, so a repeat in VASP isn't wholly independent.", "caveats": ["The learned potential treated Sm as Y. DFT has Sm with its 4f shell in the core, so the edges leave out any 4f levels.", "By our own rule, a cell is partly crystallised if its cations' strongest Bragg peak is over half a perfect crystal's. Glassy ones have 0.15 to 0.4 of it, and some lie between.", "The hybrid's gaps of these glasses can miss those of real films by about 2 eV either way. Silica's is 9.9 eV against a measured 8.9 (Afanas'ev and Stesmans, 2000), and MgO's barriers on GaN are 2.3 eV for holes and 0.1 for electrons, against a measured 1.2 and 2.8 (Supardan and colleagues, 2019)."], "quench_ps": 13.8, "partly_crystallised": false, "strongest_bragg_peak_of_the_cations": 0.404, "barriers_ev": {"electrons": 0.983, "holes": 1.153}, "r2scan_gap_at_one_k_point_ev": 2.383, "largest_force_left_ev_angstrom": 0.117, "structure_from_learned_potential": {"lattice_angstrom": [[9.567, 5.524, 0.0], [-9.567, 5.524, 0.0], [0.0, 0.0, 45.674]], "sites_fractional": [["Ga", 0.9985, 0.4994, 0.6157], ["Ga", 0.1691, 0.8377, 0.6159], ["Ga", 0.999, 0.0025, 0.6135], ["Ga", 0.1643, 0.3317, 0.6171], ["Ga", 0.335, 0.6672, 0.6166], ["Ga", 0.3384, 0.167, 0.613], ["Ga", 0.4927, 0.4918, 0.6128], ["Ga", 0.6647, 0.8354, 0.6123], ["Ga", 0.5015, 0.9984, 0.6149], ["Ga", 0.6677, 0.3386, 0.6123], ["Ga", 0.8438, 0.6714, 0.6127], ["Ga", 0.8335, 0.1668, 0.6141], ["N", 0.1674, 0.6681, 0.6022], ["N", 0.3356, 0.9987, 0.6002], ["N", 0.1696, 0.1694, 0.6013], ["N", 0.3282, 0.4979, 0.6014], ["N", 0.4966, 0.831, 0.5995], ["N", 0.5001, 0.3335, 0.5981], ["N", 0.6657, 0.6635, 0.6016], ["N", 0.8323, 0.0008, 0.5995], ["N", 0.6669, 0.1676, 0.6009], ["N", 0.8377, 0.5031, 0.5991], ["N", 0.0069, 0.8411, 0.5994], ["N", 0.0015, 0.334, 0.6009], ["Ga", 0.1669, 0.6671, 0.5587], ["Ga", 0.3334, 0.9991, 0.5577], ["Ga", 0.1674, 0.1678, 0.558], ["Ga", 0.3317, 0.4998, 0.5581], ["Ga", 0.4986, 0.8327, 0.5573], ["Ga", 0.5, 0.3333, 0.5564], ["Ga", 0.6666, 0.6659, 0.5578], ["Ga", 0.8334, 0.0003, 0.557], ["Ga", 0.6664, 0.1662, 0.5577], ["Ga", 0.8346, 0.5005, 0.557], ["Ga", 0.0018, 0.8348, 0.5572], ["Ga", 0.0008, 0.3339, 0.558], ["N", 0.0, 0.5, 0.5434], ["N", 0.1667, 0.8333, 0.5434], ["N", 0.0, 0.0, 0.5434], ["N", 0.1667, 0.3333, 0.5434], ["N", 0.3333, 0.6667, 0.5434], ["N", 0.3333, 0.1667, 0.5434], ["N", 0.5, 0.5, 0.5434], ["N", 0.6667, 0.8333, 0.5434], ["N", 0.5, 0.0, 0.5434], ["N", 0.6667, 0.3333, 0.5434], ["N", 0.8333, 0.6667, 0.5434], ["N", 0.8333, 0.1667, 0.5434], ["Ga", 0.0, 0.5, 0.5006], ["Ga", 0.1667, 0.8333, 0.5006], ["Ga", 0.0, 0.0, 0.5006], ["Ga", 0.1667, 0.3333, 0.5006], ["Ga", 0.3333, 0.6667, 0.5006], ["Ga", 0.3333, 0.1667, 0.5006], ["Ga", 0.5, 0.5, 0.5006], ["Ga", 0.6667, 0.8333, 0.5006], ["Ga", 0.5, 0.0, 0.5006], ["Ga", 0.6667, 0.3333, 0.5006], ["Ga", 0.8333, 0.6667, 0.5006], ["Ga", 0.8333, 0.1667, 0.5006], ["N", 0.1667, 0.6667, 0.4866], ["N", 0.3333, 1.0, 0.4866], ["N", 0.1667, 0.1667, 0.4866], ["N", 0.3333, 0.5, 0.4866], ["N", 0.5, 0.8333, 0.4866], ["N", 0.5, 0.3333, 0.4866], ["N", 0.6667, 0.6667, 0.4866], ["N", 0.8333, 1.0, 0.4866], ["N", 0.6667, 0.1667, 0.4866], ["N", 0.8333, 0.5, 0.4866], ["N", 0.0, 0.8333, 0.4866], ["N", 1.0, 0.3333, 0.4866], ["Ga", 0.1667, 0.6667, 0.4437], ["Ga", 0.3333, 1.0, 0.4437], ["Ga", 0.1667, 0.1667, 0.4437], ["Ga", 0.3333, 0.5, 0.4437], ["Ga", 0.5, 0.8333, 0.4437], ["Ga", 0.5, 0.3333, 0.4437], ["Ga", 0.6667, 0.6667, 0.4437], ["Ga", 0.8333, 1.0, 0.4437], ["Ga", 0.6667, 0.1667, 0.4437], ["Ga", 0.8333, 0.5, 0.4437], ["Ga", 0.0, 0.8333, 0.4437], ["Ga", 1.0, 0.3333, 0.4437], ["N", 0.0, 0.5, 0.4297], ["N", 0.1667, 0.8333, 0.4297], ["N", 0.0, 0.0, 0.4297], ["N", 0.1667, 0.3333, 0.4297], ["N", 0.3333, 0.6667, 0.4297], ["N", 0.3333, 0.1667, 0.4297], ["N", 0.5, 0.5, 0.4297], ["N", 0.6667, 0.8333, 0.4297], ["N", 0.5, 0.0, 0.4297], ["N", 0.6667, 0.3333, 0.4297], ["N", 0.8333, 0.6667, 0.4297], ["N", 0.8333, 0.1667, 0.4297], ["Ga", 0.0, 0.5, 0.3868], ["Ga", 0.1667, 0.8333, 0.3868], ["Ga", 0.0, 0.0, 0.3868], ["Ga", 0.1667, 0.3333, 0.3868], ["Ga", 0.3333, 0.6667, 0.3868], ["Ga", 0.3333, 0.1667, 0.3868], ["Ga", 0.5, 0.5, 0.3868], ["Ga", 0.6667, 0.8333, 0.3868], ["Ga", 0.5, 0.0, 0.3868], ["Ga", 0.6667, 0.3333, 0.3868], ["Ga", 0.8333, 0.6667, 0.3868], ["Ga", 0.8333, 0.1667, 0.3868], ["N", 0.1667, 0.6667, 0.3728], ["N", 0.3333, 1.0, 0.3728], ["N", 0.1667, 0.1667, 0.3728], ["N", 0.3333, 0.5, 0.3728], ["N", 0.5, 0.8333, 0.3728], ["N", 0.5, 0.3333, 0.3728], ["N", 0.6667, 0.6667, 0.3728], ["N", 0.8333, 1.0, 0.3728], ["N", 0.6667, 0.1667, 0.3728], ["N", 0.8333, 0.5, 0.3728], ["N", 0.0, 0.8333, 0.3728], ["N", 1.0, 0.3333, 0.3728], ["H", 0.3333, 1.0, 0.3505], ["H", 0.1667, 0.1667, 0.3505], ["H", 0.3333, 0.5, 0.3505], ["H", 0.5, 0.8333, 0.3505], ["H", 0.6667, 0.6667, 0.3505], ["H", 0.6667, 0.1667, 0.3505], ["H", 0.8333, 0.5, 0.3505], ["H", 0.0, 0.8333, 0.3505], ["H", 1.0, 0.3333, 0.3505], ["Ga", 0.006, 0.5087, 0.9988], ["Ga", 0.1656, 0.8388, 0.9983], ["Ga", 0.9993, 0.003, 0.9983], ["Ga", 0.1671, 0.3361, 0.9988], ["Ga", 0.3374, 0.6647, 0.0049], ["Ga", 0.3373, 0.1658, 0.998], ["Ga", 0.5023, 0.4981, 0.9996], ["Ga", 0.6714, 0.8382, 0.0006], ["Ga", 0.4915, 0.9876, 0.0011], ["Ga", 0.667, 0.3301, 0.9984], ["Ga", 0.8327, 0.6671, 0.9987], ["Ga", 0.8334, 0.1683, 0.0001], ["N", 0.1714, 0.6737, 0.0141], ["N", 0.3307, 0.0001, 0.0144], ["N", 0.1687, 0.1675, 0.0123], ["N", 0.3346, 0.4946, 0.0151], ["N", 0.5051, 0.832, 0.0161], ["N", 0.502, 0.3327, 0.0132], ["N", 0.6674, 0.6682, 0.0137], ["N", 0.8357, 0.0031, 0.0141], ["N", 0.6623, 0.1612, 0.0132], ["N", 0.8337, 0.4997, 0.0128], ["N", 0.998, 0.8353, 0.0132], ["N", 0.0003, 0.3374, 0.0134], ["Ga", 0.1664, 0.668, 0.0568], ["Ga", 0.3324, 0.0001, 0.0567], ["Ga", 0.1672, 0.1666, 0.0556], ["Ga", 0.3335, 0.4979, 0.0573], ["Ga", 0.5016, 0.834, 0.058], ["Ga", 0.5001, 0.3329, 0.0562], ["Ga", 0.6669, 0.6668, 0.0565], ["Ga", 0.8341, 0.0004, 0.0568], ["Ga", 0.6662, 0.1662, 0.0563], ["Ga", 0.8333, 0.4998, 0.0559], ["Ga", 0.9999, 0.8338, 0.0561], ["Ga", 0.0005, 0.3343, 0.0563], ["N", 0.0, 0.5, 0.0709], ["N", 0.1667, 0.8333, 0.0709], ["N", 0.0, 0.0, 0.0709], ["N", 0.1667, 0.3333, 0.0709], ["N", 0.3333, 0.6667, 0.0709], ["N", 0.3333, 0.1667, 0.0709], ["N", 0.5, 0.5, 0.0709], ["N", 0.6667, 0.8333, 0.0709], ["N", 0.5, 0.0, 0.0709], ["N", 0.6667, 0.3333, 0.0709], ["N", 0.8333, 0.6667, 0.0709], ["N", 0.8333, 0.1667, 0.0709], ["Ga", 0.0, 0.5, 0.1137], ["Ga", 0.1667, 0.8333, 0.1137], ["Ga", 0.0, 0.0, 0.1137], ["Ga", 0.1667, 0.3333, 0.1137], ["Ga", 0.3333, 0.6667, 0.1137], ["Ga", 0.3333, 0.1667, 0.1137], ["Ga", 0.5, 0.5, 0.1137], ["Ga", 0.6667, 0.8333, 0.1137], ["Ga", 0.5, 0.0, 0.1137], ["Ga", 0.6667, 0.3333, 0.1137], ["Ga", 0.8333, 0.6667, 0.1137], ["Ga", 0.8333, 0.1667, 0.1137], ["N", 0.1667, 0.6667, 0.1277], ["N", 0.3333, 1.0, 0.1277], ["N", 0.1667, 0.1667, 0.1277], ["N", 0.3333, 0.5, 0.1277], ["N", 0.5, 0.8333, 0.1277], ["N", 0.5, 0.3333, 0.1277], ["N", 0.6667, 0.6667, 0.1277], ["N", 0.8333, 1.0, 0.1277], ["N", 0.6667, 0.1667, 0.1277], ["N", 0.8333, 0.5, 0.1277], ["N", 0.0, 0.8333, 0.1277], ["N", 1.0, 0.3333, 0.1277], ["Ga", 0.1667, 0.6667, 0.1706], ["Ga", 0.3333, 1.0, 0.1706], ["Ga", 0.1667, 0.1667, 0.1706], ["Ga", 0.3333, 0.5, 0.1706], ["Ga", 0.5, 0.8333, 0.1706], ["Ga", 0.5, 0.3333, 0.1706], ["Ga", 0.6667, 0.6667, 0.1706], ["Ga", 0.8333, 1.0, 0.1706], ["Ga", 0.6667, 0.1667, 0.1706], ["Ga", 0.8333, 0.5, 0.1706], ["Ga", 0.0, 0.8333, 0.1706], ["Ga", 1.0, 0.3333, 0.1706], ["N", 0.0, 0.5, 0.1846], ["N", 0.1667, 0.8333, 0.1846], ["N", 0.0, 0.0, 0.1846], ["N", 0.1667, 0.3333, 0.1846], ["N", 0.3333, 0.6667, 0.1846], ["N", 0.3333, 0.1667, 0.1846], ["N", 0.5, 0.5, 0.1846], ["N", 0.6667, 0.8333, 0.1846], ["N", 0.5, 0.0, 0.1846], ["N", 0.6667, 0.3333, 0.1846], ["N", 0.8333, 0.6667, 0.1846], ["N", 0.8333, 0.1667, 0.1846], ["Ga", 0.0, 0.5, 0.2275], ["Ga", 0.1667, 0.8333, 0.2275], ["Ga", 0.0, 0.0, 0.2275], ["Ga", 0.1667, 0.3333, 0.2275], ["Ga", 0.3333, 0.6667, 0.2275], ["Ga", 0.3333, 0.1667, 0.2275], ["Ga", 0.5, 0.5, 0.2275], ["Ga", 0.6667, 0.8333, 0.2275], ["Ga", 0.5, 0.0, 0.2275], ["Ga", 0.6667, 0.3333, 0.2275], ["Ga", 0.8333, 0.6667, 0.2275], ["Ga", 0.8333, 0.1667, 0.2275], ["N", 0.1667, 0.6667, 0.2415], ["N", 0.3333, 1.0, 0.2415], ["N", 0.1667, 0.1667, 0.2415], ["N", 0.3333, 0.5, 0.2415], ["N", 0.5, 0.8333, 0.2415], ["N", 0.5, 0.3333, 0.2415], ["N", 0.6667, 0.6667, 0.2415], ["N", 0.8333, 1.0, 0.2415], ["N", 0.6667, 0.1667, 0.2415], ["N", 0.8333, 0.5, 0.2415], ["N", 0.0, 0.8333, 0.2415], ["N", 1.0, 0.3333, 0.2415], ["H", 0.3333, 1.0, 0.2638], ["H", 0.1667, 0.1667, 0.2638], ["H", 0.3333, 0.5, 0.2638], ["H", 0.5, 0.8333, 0.2638], ["H", 0.6667, 0.6667, 0.2638], ["H", 0.6667, 0.1667, 0.2638], ["H", 0.8333, 0.5, 0.2638], ["H", 0.0, 0.8333, 0.2638], ["H", 1.0, 0.3333, 0.2638], ["O", 0.111, 0.9392, 0.769], ["O", 0.2058, 0.3522, 0.8339], ["O", 0.5745, 0.2146, 0.6968], ["Ti", 0.6615, 0.782, 0.7313], ["Sm", 0.2777, 0.9662, 0.8718], ["Ti", 0.019, 0.5911, 0.8757], ["O", 0.8697, 0.7113, 0.6517], ["O", 0.3565, 0.275, 0.7026], ["Sm", 0.0021, 0.8741, 0.6843], ["O", 0.5021, 0.9727, 0.6551], ["O", 0.3468, 0.0952, 0.8294], ["O", 0.6703, 0.8453, 0.958], ["Sm", 0.1856, 0.5121, 0.7569], ["Sm", 0.9201, 0.8458, 0.7954], ["O", 0.1299, 0.013, 0.8959], ["O", 0.5344, 0.0293, 0.8545], ["O", 0.0153, 0.0749, 0.712], ["Ti", 0.0964, 0.7949, 0.7457], ["O", 0.8222, 0.653, 0.8209], ["O", 0.3165, 0.3498, 0.8988], ["O", 0.9446, 0.6617, 0.9022], ["O", 0.1401, 0.5424, 0.8971], ["O", 0.1426, 0.7492, 0.858], ["O", 0.5526, 0.7988, 0.7624], ["Sm", 0.9945, 0.3587, 0.9333], ["O", 0.8005, 0.4195, 0.7264], ["O", 0.3615, 0.6545, 0.965], ["Sm", 0.1919, 0.1895, 0.934], ["Sm", 0.363, 0.0203, 0.6845], ["Sm", 0.2255, 0.1419, 0.7423], ["O", 0.6223, 0.3862, 0.768], ["O", 0.9086, 0.2249, 0.7095], ["O", 0.5191, 0.6737, 0.7009], ["Ti", 0.5142, 0.6711, 0.9463], ["O", 0.446, 0.3693, 0.8451], ["O", 0.8374, 0.1632, 0.9594], ["Sm", 0.9666, 0.0456, 0.8712], ["Ti", 0.9886, 0.1674, 0.6767], ["Sm", 0.155, 0.6572, 0.6823], ["O", 0.8482, 0.1755, 0.6548], ["O", 0.6606, 0.313, 0.9581], ["O", 0.9881, 0.0106, 0.9571], ["Sm", 0.5108, 0.1118, 0.9362], ["Ti", 0.6052, 0.2488, 0.7393], ["Sm", 0.251, 0.7336, 0.9384], ["O", 0.1786, 0.9419, 0.7153], ["O", 0.3699, 0.8377, 0.7026], ["O", 0.8779, 0.162, 0.8506], ["O", 0.3288, 0.2668, 0.7849], ["O", 0.1683, 0.5091, 0.7112], ["O", 0.4171, 0.108, 0.744], ["O", 0.8121, 0.8938, 0.9027], ["O", 0.9883, 0.0243, 0.6539], ["Ti", 0.519, 0.8389, 0.6795], ["Ti", 0.911, 0.1254, 0.7421], ["O", 0.9168, 0.6707, 0.7645], ["O", 0.6304, 0.5076, 0.889], ["Sm", 0.6698, 0.6534, 0.6692], ["O", 0.0108, 0.4411, 0.7878], ["O", 0.9172, 0.4586, 0.8472], ["O", 0.8172, 0.9197, 0.7574], ["O", 0.6732, 0.3707, 0.6515], ["Ti", 0.5115, 0.3304, 0.6768], ["Ti", 0.2744, 0.2283, 0.8219], ["O", 0.8269, 0.1133, 0.7836], ["Sm", 0.2944, 0.5063, 0.8722], ["Ti", 0.4696, 0.3478, 0.8834], ["Ti", 0.812, 0.0233, 0.9316], ["Sm", 0.8096, 0.3297, 0.6822], ["O", 0.6405, 0.4869, 0.7005], ["O", 0.2228, 0.7427, 0.7556], ["O", 0.5214, 0.5199, 0.9584], ["O", 0.667, 0.1368, 0.7467], ["Ti", 0.5158, 0.0996, 0.8206], ["Ti", 0.7918, 0.5804, 0.7291], ["O", 0.5022, 0.5516, 0.8001], ["O", 0.4785, 0.1927, 0.893], ["O", 0.3699, 0.8923, 0.904], ["O", 0.9801, 0.1652, 0.9109], ["Sm", 0.4579, 0.9249, 0.7473], ["O", 0.6533, 0.6211, 0.7495], ["O", 0.1757, 0.8535, 0.6569], ["O", 0.3389, 0.662, 0.6576], ["O", 0.8008, 0.7653, 0.7082], ["O", 0.6442, 0.8268, 0.6523], ["O", 0.5346, 0.9778, 0.7957], ["O", 0.0815, 0.0775, 0.8251], ["O", 0.1458, 0.3132, 0.6596], ["Sm", 0.6232, 0.6186, 0.8394], ["O", 0.3475, 0.1599, 0.9574], ["O", 0.739, 0.8572, 0.8178], ["O", 0.1607, 0.3372, 0.9586], ["O", 0.9881, 0.4931, 0.656], ["O", 0.9875, 0.6825, 0.7113], ["Sm", 0.5385, 0.866, 0.8834], ["O", 0.8287, 0.6685, 0.9584], ["Ti", 0.6855, 0.9341, 0.7893], ["Sm", 0.3268, 0.4659, 0.6937], ["Sm", 0.7541, 0.4946, 0.9282], ["O", 0.6835, 0.0526, 0.9105], ["O", 0.4428, 0.9348, 0.9628], ["Sm", 0.8372, 0.4776, 0.8013], ["O", 0.0732, 0.2383, 0.7598], ["O", 0.3847, 0.1754, 0.6518], ["O", 0.1474, 0.8382, 0.9576], ["O", 0.4772, 0.6838, 0.8547], ["O", 0.0369, 0.5371, 0.9591], ["O", 0.6438, 0.9283, 0.7102], ["O", 0.67, 0.268, 0.8226], ["Sm", 0.7541, 0.2444, 0.8678], ["Sm", 0.9993, 0.2619, 0.8112], ["O", 0.4737, 0.4647, 0.6542], ["Ti", 0.4944, 0.4653, 0.7685], ["Sm", 0.9804, 0.8369, 0.9309], ["O", 0.839, 0.3765, 0.9054], ["O", 0.3539, 0.461, 0.7448], ["O", 0.4451, 0.6727, 0.9112]]}, "structure_after_r2scan": {"lattice_angstrom": [[9.567, 5.524, 0.0], [-9.567, 5.524, 0.0], [0.0, 0.0, 45.674]], "sites_fractional": [["Ga", 0.0006, 0.5011, 0.6153], ["Ga", 0.1686, 0.8382, 0.6152], ["Ga", 0.9977, 0.0027, 0.613], ["Ga", 0.1617, 0.3304, 0.6163], ["Ga", 0.3346, 0.6679, 0.6166], ["Ga", 0.3402, 0.1665, 0.6115], ["Ga", 0.4899, 0.49, 0.6116], ["Ga", 0.6642, 0.8352, 0.6116], ["Ga", 0.5003, 0.9989, 0.6148], ["Ga", 0.667, 0.3405, 0.6128], ["Ga", 0.8447, 0.6708, 0.6121], ["Ga", 0.8315, 0.1678, 0.6141], ["N", 0.1682, 0.6694, 0.6017], ["N", 0.335, 0.9972, 0.5993], ["N", 0.1701, 0.1691, 0.6012], ["N", 0.3263, 0.4978, 0.601], ["N", 0.4964, 0.8314, 0.5993], ["N", 0.5012, 0.3348, 0.5972], ["N", 0.6653, 0.6626, 0.6014], ["N", 0.8314, 0.0021, 0.5993], ["N", 0.6656, 0.1693, 0.6011], ["N", 0.8384, 0.5027, 0.5989], ["N", 0.0061, 0.8418, 0.5991], ["N", 0.0, 0.3335, 0.6007], ["Ga", 0.1671, 0.6673, 0.5586], ["Ga", 0.3334, 0.9986, 0.5573], ["Ga", 0.1674, 0.1678, 0.5578], ["Ga", 0.3312, 0.4999, 0.5579], ["Ga", 0.4983, 0.8328, 0.5573], ["Ga", 0.5006, 0.3335, 0.5559], ["Ga", 0.6666, 0.6658, 0.5577], ["Ga", 0.8332, 0.0008, 0.5569], ["Ga", 0.6661, 0.1666, 0.5579], ["Ga", 0.8345, 0.5001, 0.557], ["Ga", 0.0019, 0.835, 0.557], ["Ga", 0.0004, 0.3339, 0.5579], ["N", 0.0, 0.5, 0.5434], ["N", 0.1667, 0.8333, 0.5434], ["N", 0.0, 0.0, 0.5434], ["N", 0.1667, 0.3333, 0.5434], ["N", 0.3333, 0.6667, 0.5434], ["N", 0.3333, 0.1667, 0.5434], ["N", 0.5, 0.5, 0.5434], ["N", 0.6667, 0.8333, 0.5434], ["N", 0.5, 0.0, 0.5434], ["N", 0.6667, 0.3333, 0.5434], ["N", 0.8333, 0.6667, 0.5434], ["N", 0.8333, 0.1667, 0.5434], ["Ga", 0.0, 0.5, 0.5006], ["Ga", 0.1667, 0.8333, 0.5006], ["Ga", 0.0, 0.0, 0.5006], ["Ga", 0.1667, 0.3333, 0.5006], ["Ga", 0.3333, 0.6667, 0.5006], ["Ga", 0.3333, 0.1667, 0.5006], ["Ga", 0.5, 0.5, 0.5006], ["Ga", 0.6667, 0.8333, 0.5006], ["Ga", 0.5, 0.0, 0.5006], ["Ga", 0.6667, 0.3333, 0.5006], ["Ga", 0.8333, 0.6667, 0.5006], ["Ga", 0.8333, 0.1667, 0.5006], ["N", 0.1667, 0.6667, 0.4866], ["N", 0.3333, 1.0, 0.4866], ["N", 0.1667, 0.1667, 0.4866], ["N", 0.3333, 0.5, 0.4866], ["N", 0.5, 0.8333, 0.4866], ["N", 0.5, 0.3333, 0.4866], ["N", 0.6667, 0.6667, 0.4866], ["N", 0.8333, 1.0, 0.4866], ["N", 0.6667, 0.1667, 0.4866], ["N", 0.8333, 0.5, 0.4866], ["N", 0.0, 0.8333, 0.4866], ["N", 1.0, 0.3333, 0.4866], ["Ga", 0.1667, 0.6667, 0.4437], ["Ga", 0.3333, 1.0, 0.4437], ["Ga", 0.1667, 0.1667, 0.4437], ["Ga", 0.3333, 0.5, 0.4437], ["Ga", 0.5, 0.8333, 0.4437], ["Ga", 0.5, 0.3333, 0.4437], ["Ga", 0.6667, 0.6667, 0.4437], ["Ga", 0.8333, 1.0, 0.4437], ["Ga", 0.6667, 0.1667, 0.4437], ["Ga", 0.8333, 0.5, 0.4437], ["Ga", 0.0, 0.8333, 0.4437], ["Ga", 1.0, 0.3333, 0.4437], ["N", 0.0, 0.5, 0.4297], ["N", 0.1667, 0.8333, 0.4297], ["N", 0.0, 0.0, 0.4297], ["N", 0.1667, 0.3333, 0.4297], ["N", 0.3333, 0.6667, 0.4297], ["N", 0.3333, 0.1667, 0.4297], ["N", 0.5, 0.5, 0.4297], ["N", 0.6667, 0.8333, 0.4297], ["N", 0.5, 0.0, 0.4297], ["N", 0.6667, 0.3333, 0.4297], ["N", 0.8333, 0.6667, 0.4297], ["N", 0.8333, 0.1667, 0.4297], ["Ga", 0.0, 0.5, 0.3868], ["Ga", 0.1667, 0.8333, 0.3868], ["Ga", 0.0, 0.0, 0.3868], ["Ga", 0.1667, 0.3333, 0.3868], ["Ga", 0.3333, 0.6667, 0.3868], ["Ga", 0.3333, 0.1667, 0.3868], ["Ga", 0.5, 0.5, 0.3868], ["Ga", 0.6667, 0.8333, 0.3868], ["Ga", 0.5, 0.0, 0.3868], ["Ga", 0.6667, 0.3333, 0.3868], ["Ga", 0.8333, 0.6667, 0.3868], ["Ga", 0.8333, 0.1667, 0.3868], ["N", 0.1667, 0.6667, 0.3728], ["N", 0.3333, 1.0, 0.3728], ["N", 0.1667, 0.1667, 0.3728], ["N", 0.3333, 0.5, 0.3728], ["N", 0.5, 0.8333, 0.3728], ["N", 0.5, 0.3333, 0.3728], ["N", 0.6667, 0.6667, 0.3728], ["N", 0.8333, 1.0, 0.3728], ["N", 0.6667, 0.1667, 0.3728], ["N", 0.8333, 0.5, 0.3728], ["N", 0.0, 0.8333, 0.3728], ["N", 1.0, 0.3333, 0.3728], ["H", 0.3333, 1.0, 0.3505], ["H", 0.1667, 0.1667, 0.3505], ["H", 0.3333, 0.5, 0.3505], ["H", 0.5, 0.8333, 0.3505], ["H", 0.6667, 0.6667, 0.3505], ["H", 0.6667, 0.1667, 0.3505], ["H", 0.8333, 0.5, 0.3505], ["H", 0.0, 0.8333, 0.3505], ["H", 1.0, 0.3333, 0.3505], ["Ga", 0.0061, 0.5096, 0.0007], ["Ga", 0.1669, 0.8379, 0.9995], ["Ga", 0.9965, 0.0008, 0.9988], ["Ga", 0.1643, 0.3352, 0.9995], ["Ga", 0.3388, 0.6641, 0.0059], ["Ga", 0.3357, 0.1657, 0.9993], ["Ga", 0.5012, 0.4969, 0.9992], ["Ga", 0.6691, 0.8357, 0.0008], ["Ga", 0.4913, 0.9866, 0.0021], ["Ga", 0.6689, 0.3306, 0.9988], ["Ga", 0.8306, 0.6639, 0.9994], ["Ga", 0.8296, 0.1639, 0.0022], ["N", 0.1737, 0.674, 0.0149], ["N", 0.3308, 0.0004, 0.0151], ["N", 0.1663, 0.1664, 0.0126], ["N", 0.334, 0.4923, 0.0153], ["N", 0.5054, 0.8311, 0.0168], ["N", 0.5028, 0.3332, 0.0132], ["N", 0.6652, 0.666, 0.0137], ["N", 0.8335, 0.9993, 0.0149], ["N", 0.6602, 0.1607, 0.0141], ["N", 0.8335, 0.4993, 0.0138], ["N", 0.9971, 0.8334, 0.0132], ["N", 0.9976, 0.3355, 0.014], ["Ga", 0.1669, 0.6682, 0.0574], ["Ga", 0.3325, 0.0001, 0.0571], ["Ga", 0.1667, 0.1664, 0.0559], ["Ga", 0.3336, 0.4974, 0.0575], ["Ga", 0.5019, 0.8342, 0.0584], ["Ga", 0.5004, 0.3333, 0.0562], ["Ga", 0.6664, 0.6665, 0.0565], ["Ga", 0.8336, 0.9995, 0.0572], ["Ga", 0.6655, 0.1663, 0.0567], ["Ga", 0.8329, 0.4998, 0.0565], ["Ga", 0.9995, 0.8335, 0.0562], ["Ga", 0.0001, 0.334, 0.0567], ["N", 0.0, 0.5, 0.0709], ["N", 0.1667, 0.8333, 0.0709], ["N", 0.0, 0.0, 0.0709], ["N", 0.1667, 0.3333, 0.0709], ["N", 0.3333, 0.6667, 0.0709], ["N", 0.3333, 0.1667, 0.0709], ["N", 0.5, 0.5, 0.0709], ["N", 0.6667, 0.8333, 0.0709], ["N", 0.5, 0.0, 0.0709], ["N", 0.6667, 0.3333, 0.0709], ["N", 0.8333, 0.6667, 0.0709], ["N", 0.8333, 0.1667, 0.0709], ["Ga", 0.0, 0.5, 0.1137], ["Ga", 0.1667, 0.8333, 0.1137], ["Ga", 0.0, 0.0, 0.1137], ["Ga", 0.1667, 0.3333, 0.1137], ["Ga", 0.3333, 0.6667, 0.1137], ["Ga", 0.3333, 0.1667, 0.1137], ["Ga", 0.5, 0.5, 0.1137], ["Ga", 0.6667, 0.8333, 0.1137], ["Ga", 0.5, 0.0, 0.1137], ["Ga", 0.6667, 0.3333, 0.1137], ["Ga", 0.8333, 0.6667, 0.1137], ["Ga", 0.8333, 0.1667, 0.1137], ["N", 0.1667, 0.6667, 0.1277], ["N", 0.3333, 1.0, 0.1277], ["N", 0.1667, 0.1667, 0.1277], ["N", 0.3333, 0.5, 0.1277], ["N", 0.5, 0.8333, 0.1277], ["N", 0.5, 0.3333, 0.1277], ["N", 0.6667, 0.6667, 0.1277], ["N", 0.8333, 1.0, 0.1277], ["N", 0.6667, 0.1667, 0.1277], ["N", 0.8333, 0.5, 0.1277], ["N", 0.0, 0.8333, 0.1277], ["N", 1.0, 0.3333, 0.1277], ["Ga", 0.1667, 0.6667, 0.1706], ["Ga", 0.3333, 1.0, 0.1706], ["Ga", 0.1667, 0.1667, 0.1706], ["Ga", 0.3333, 0.5, 0.1706], ["Ga", 0.5, 0.8333, 0.1706], ["Ga", 0.5, 0.3333, 0.1706], ["Ga", 0.6667, 0.6667, 0.1706], ["Ga", 0.8333, 1.0, 0.1706], ["Ga", 0.6667, 0.1667, 0.1706], ["Ga", 0.8333, 0.5, 0.1706], ["Ga", 0.0, 0.8333, 0.1706], ["Ga", 1.0, 0.3333, 0.1706], ["N", 0.0, 0.5, 0.1846], ["N", 0.1667, 0.8333, 0.1846], ["N", 0.0, 0.0, 0.1846], ["N", 0.1667, 0.3333, 0.1846], ["N", 0.3333, 0.6667, 0.1846], ["N", 0.3333, 0.1667, 0.1846], ["N", 0.5, 0.5, 0.1846], ["N", 0.6667, 0.8333, 0.1846], ["N", 0.5, 0.0, 0.1846], ["N", 0.6667, 0.3333, 0.1846], ["N", 0.8333, 0.6667, 0.1846], ["N", 0.8333, 0.1667, 0.1846], ["Ga", 0.0, 0.5, 0.2275], ["Ga", 0.1667, 0.8333, 0.2275], ["Ga", 0.0, 0.0, 0.2275], ["Ga", 0.1667, 0.3333, 0.2275], ["Ga", 0.3333, 0.6667, 0.2275], ["Ga", 0.3333, 0.1667, 0.2275], ["Ga", 0.5, 0.5, 0.2275], ["Ga", 0.6667, 0.8333, 0.2275], ["Ga", 0.5, 0.0, 0.2275], ["Ga", 0.6667, 0.3333, 0.2275], ["Ga", 0.8333, 0.6667, 0.2275], ["Ga", 0.8333, 0.1667, 0.2275], ["N", 0.1667, 0.6667, 0.2415], ["N", 0.3333, 1.0, 0.2415], ["N", 0.1667, 0.1667, 0.2415], ["N", 0.3333, 0.5, 0.2415], ["N", 0.5, 0.8333, 0.2415], ["N", 0.5, 0.3333, 0.2415], ["N", 0.6667, 0.6667, 0.2415], ["N", 0.8333, 1.0, 0.2415], ["N", 0.6667, 0.1667, 0.2415], ["N", 0.8333, 0.5, 0.2415], ["N", 0.0, 0.8333, 0.2415], ["N", 1.0, 0.3333, 0.2415], ["H", 0.3333, 1.0, 0.2638], ["H", 0.1667, 0.1667, 0.2638], ["H", 0.3333, 0.5, 0.2638], ["H", 0.5, 0.8333, 0.2638], ["H", 0.6667, 0.6667, 0.2638], ["H", 0.6667, 0.1667, 0.2638], ["H", 0.8333, 0.5, 0.2638], ["H", 0.0, 0.8333, 0.2638], ["H", 1.0, 0.3333, 0.2638], ["O", 0.1053, 0.9273, 0.7682], ["O", 0.1737, 0.3262, 0.8371], ["O", 0.5803, 0.2203, 0.6967], ["Ti", 0.6517, 0.7837, 0.7299], ["Sm", 0.2492, 0.9313, 0.8694], ["Ti", 0.9917, 0.5629, 0.8781], ["O", 0.8742, 0.7087, 0.651], ["O", 0.3394, 0.2434, 0.6966], ["Sm", 0.9976, 0.8732, 0.6846], ["O", 0.5029, 0.9696, 0.6547], ["O", 0.3236, 0.0831, 0.8291], ["O", 0.6662, 0.8382, 0.9586], ["Sm", 0.1854, 0.4949, 0.7596], ["Sm", 0.909, 0.8499, 0.7954], ["O", 0.1222, 0.0049, 0.8962], ["O", 0.5049, 0.027, 0.856], ["O", 0.0061, 0.0708, 0.7113], ["Ti", 0.0733, 0.7741, 0.7462], ["O", 0.8053, 0.6496, 0.8215], ["O", 0.3038, 0.3467, 0.897], ["O", 0.9238, 0.6621, 0.8982], ["O", 0.1182, 0.5313, 0.9017], ["O", 0.1373, 0.7075, 0.8589], ["O", 0.5404, 0.8062, 0.7596], ["Sm", 0.9652, 0.3513, 0.9368], ["O", 0.7838, 0.4135, 0.7312], ["O", 0.3707, 0.6498, 0.9666], ["Sm", 0.1861, 0.1909, 0.934], ["Sm", 0.3645, 0.024, 0.6847], ["Sm", 0.2131, 0.1427, 0.7411], ["O", 0.5976, 0.3733, 0.7707], ["O", 0.9069, 0.228, 0.7097], ["O", 0.5136, 0.6737, 0.7011], ["Ti", 0.5139, 0.6683, 0.9451], ["O", 0.4285, 0.3589, 0.8417], ["O", 0.8205, 0.1464, 0.9622], ["Sm", 0.9472, 0.0305, 0.871], ["Ti", 0.9767, 0.1631, 0.6759], ["Sm", 0.1611, 0.6678, 0.6847], ["O", 0.8414, 0.1793, 0.6548], ["O", 0.6737, 0.3169, 0.9586], ["O", 0.9785, 0.0053, 0.9579], ["Sm", 0.5027, 0.1071, 0.9368], ["Ti", 0.5991, 0.2448, 0.7393], ["Sm", 0.2524, 0.7232, 0.9386], ["O", 0.174, 0.911, 0.7159], ["O", 0.3857, 0.843, 0.7039], ["O", 0.8275, 0.124, 0.8524], ["O", 0.3029, 0.2532, 0.786], ["O", 0.1647, 0.5043, 0.7126], ["O", 0.407, 0.1156, 0.7426], ["O", 0.7702, 0.8855, 0.9017], ["O", 0.981, 0.0241, 0.653], ["Ti", 0.5269, 0.8428, 0.679], ["Ti", 0.8981, 0.1224, 0.742], ["O", 0.894, 0.664, 0.7649], ["O", 0.5987, 0.5312, 0.8851], ["Sm", 0.6666, 0.6442, 0.6675], ["O", 0.9984, 0.4413, 0.787], ["O", 0.9135, 0.4305, 0.8469], ["O", 0.8068, 0.9206, 0.7569], ["O", 0.6804, 0.3921, 0.6514], ["Ti", 0.5084, 0.3244, 0.6753], ["Ti", 0.2489, 0.2117, 0.8222], ["O", 0.8129, 0.1145, 0.783], ["Sm", 0.269, 0.5078, 0.8719], ["Ti", 0.4597, 0.3575, 0.8805], ["Ti", 0.7998, 0.0198, 0.9324], ["Sm", 0.8205, 0.3505, 0.6841], ["O", 0.6201, 0.4758, 0.7023], ["O", 0.1948, 0.7177, 0.7563], ["O", 0.5217, 0.5146, 0.9571], ["O", 0.6446, 0.1197, 0.7467], ["Ti", 0.4964, 0.0966, 0.8212], ["Ti", 0.7727, 0.578, 0.73], ["O", 0.4425, 0.5384, 0.7949], ["O", 0.5296, 0.2529, 0.8962], ["O", 0.367, 0.9007, 0.9049], ["O", 0.9647, 0.1556, 0.9122], ["Sm", 0.4128, 0.915, 0.7513], ["O", 0.6356, 0.616, 0.7511], ["O", 0.1775, 0.8605, 0.6558], ["O", 0.3401, 0.662, 0.6574], ["O", 0.791, 0.7526, 0.7095], ["O", 0.6457, 0.8246, 0.6514], ["O", 0.5152, 0.9715, 0.7978], ["O", 0.0582, 0.0529, 0.8252], ["O", 0.1342, 0.3076, 0.6583], ["Sm", 0.59, 0.6116, 0.8338], ["O", 0.3447, 0.1621, 0.9588], ["O", 0.7102, 0.8503, 0.8156], ["O", 0.1503, 0.3378, 0.9596], ["O", 0.9994, 0.5033, 0.6553], ["O", 0.9638, 0.6613, 0.7114], ["Sm", 0.5491, 0.871, 0.8822], ["O", 0.8207, 0.6574, 0.9593], ["Ti", 0.669, 0.9368, 0.7872], ["Sm", 0.3175, 0.4566, 0.6908], ["Sm", 0.7165, 0.4901, 0.9259], ["O", 0.6795, 0.0686, 0.9126], ["O", 0.4417, 0.9268, 0.9644], ["Sm", 0.8184, 0.473, 0.7996], ["O", 0.0585, 0.2335, 0.76], ["O", 0.4118, 0.1762, 0.6479], ["O", 0.1524, 0.8392, 0.9591], ["O", 0.4522, 0.6852, 0.8527], ["O", 0.0414, 0.5434, 0.9616], ["O", 0.6709, 0.9319, 0.7062], ["O", 0.6521, 0.2624, 0.8234], ["Sm", 0.7244, 0.2361, 0.8705], ["Sm", 0.9663, 0.2647, 0.8157], ["O", 0.4645, 0.4548, 0.6524], ["Ti", 0.4766, 0.4523, 0.7669], ["Sm", 0.9833, 0.8305, 0.9327], ["O", 0.8394, 0.3989, 0.904], ["O", 0.3376, 0.4129, 0.7401], ["O", 0.4311, 0.676, 0.9117]]}, "definitions": "The barrier for holes is the channel's valence edge less the insulator's, and that for electrons is the insulator's conduction edge less the channel's. By our own rule, the glass's valence edge passes over one filled level for every 20 anions, which in oxides usually puts it 0.2 to 0.7 eV under the highest, and with nitrogen can put it further. Its conduction edge passes over up to as many empty levels that are spread over fewer than ten atoms.", "run_times": ["r²SCAN and HSE06 on the channel's crystal in our DFT code (4 atoms): 11 s on 16 vCPUs (Intel Xeon).", "melt, quench and vibrations of the glass with PET-MAD, 6 runs (100 atoms): 1,470 to 1,981 s each on 4 vCPUs (AMD EPYC).", "r²SCAN relaxation of the glass in our DFT code, 6 runs (100 atoms): 334 to 703 s each on 16 vCPUs (Intel Xeon).", "levels of the glass in our DFT code, once with HSE06 and twice with dielectric-dependent PBE0, 6 runs (100 atoms): 313 to 449 s each on 16 vCPUs (AMD EPYC, Intel Xeon).", "melt and quench of the insulator on the channel with PET-MAD, 10 runs (285 atoms): 716 to 1,649 s each on 16 vCPUs (AMD EPYC, Intel Xeon).", "r²SCAN relaxation of the stack in our DFT code, 10 runs (375 atoms): 560 to 1,437 s each on 16 vCPUs (AMD EPYC, Intel Xeon)."]}